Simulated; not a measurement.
{"formula": "Na2ZnGeS4", "space_group": "I-4", "property": "relaxed structure and formation energy", "method": {"name": "r²SCAN", "program": "dft", "known_error": "On compounds other than oxides and halides in our tests, it missed measured formation enthalpies by 0.06 eV per atom and volumes by 1.6% on average. Its competing phases and elements may have used any of our builds. Put on one zero, their energies agreed within 0.13 meV per atom in nine of ten, but about one magnetic run in fifty ended in another state."}, "notes": ["A learned potential took the relaxation's first steps, and DFT finished it. No distortion of lower symmetry was looked for, except any that an order of spins or orbitals brings, so the crystal may be unstable against one.", "The hull is built from a list of measured and predicted phases of these elements, in the same method. Most of those were relaxed by a learned potential and then loosely by DFT, which in a few left the potential's cell as it was.", "A label such as Na1 counts that element's sites, in the structure's order.", "The formation energy is relative to bcc Na, hcp Zn, diamond Ge and orthorhombic S₈.", "Our list of phases has no other structure of this formula, so none was compared.", "The gap in r²SCAN is typically 20 to 30% too narrow, by our tests."], "values": {"formation_energy_eV_per_atom": -0.986, "energy_above_hull_meV_per_atom": 11, "cohesive_energy_eV_per_atom": 3.4, "band_gap_eV": 3.07, "gap_is_direct": true, "least_direct_gap_eV": 3.07, "density_g_per_cm3": 2.85, "volume_Å3_per_atom": 22.74, "magnetic_order": "none", "dimensions_of_bonding": 3, "is_polar": false, "nearest_neighbours_Å": {"Ge–S": 2.22, "Zn–S": 2.33, "Na–S": 2.73}, "neighbours": {"Na1": "4 S at 2.73 Å [NaS₄, with angles of 99 and 133°]", "Na2": "4 S at 2.86 Å [NaS₄, with angles of 99 and 132°]", "Zn": "4 S at 2.33 Å [ZnS₄ tetrahedron, angles 103 to 124°]", "Ge": "4 S at 2.22 Å [GeS₄ tetrahedron, angles 106 to 117°]", "S": "1 Ge at 2.22 Å, 1 Zn at 2.33 Å (Ge–S–Zn 118°) and 2 Na at 2.73 and 2.86 Å"}, "shortest_distances_of_other_pairs_Å": {"Na–Na": 3.89, "Na–Zn": 3.89, "Na–Ge": 3.89, "Zn–Ge": 3.89}, "lowest_mixture_of_other_formulas": [{"formula": "Na2GeS3", "space_group": "P2_1/c", "share_of_atoms": 0.75, "formation_energy_eV_per_atom": -1.001, "structure_is_from": "the Materials Project"}, {"formula": "ZnS", "space_group": "F-43m", "share_of_atoms": 0.25, "formation_energy_eV_per_atom": -0.982, "structure_is_from": "the Materials Project"}], "energy_above_that_mixture_meV_per_atom": 11}, "structure": {"cell": {"a": 6.353, "c": 9.014}, "sites": [["Na", "2a", 0, 0, 0], ["Na", "2c", 0, 0.5, 0.25], ["Zn", "2b", 0, 0, 0.5], ["Ge", "2d", 0, 0.5, 0.75], ["S", "8g", 0.1847, 0.2654, 0.6217]], "relaxed_in": "r²SCAN", "before_relaxation": {"source": "a calculated one, made by putting other elements into a structure from the Materials Project or the Crystallography Open Database and relaxing it with the learned potential PET-OMat", "space_group": "I-4", "cell": {"a": 6.344, "c": 9.423}, "sites": [["Na", "2a", 0, 0, 0], ["Na", "2c", 0, 0.5, 0.25], ["Zn", "2b", 0, 0, 0.5], ["Ge", "2d", 0, 0.5, 0.75], ["S", "8g", 0.1851, 0.2649, 0.6228]]}}, "notes_on_the_results": {"notes": ["Through its 4 S, each Na shares corners with 4 Na (Na–S–Na 88°), 4 Zn and 4 Ge. Through its 4 S, Zn shares corners with 8 Na and 4 Ge. Through its 4 S, Ge shares corners with 8 Na and 4 Zn.", "No moments survive from a start with parallel spins.", "The band gap is direct, at Γ."]}, "run_times": {"relaxation_and_ground_state": ["r²SCAN single point, 2 runs (8 atoms): 7 s (4×4×4 k-mesh, spin-polarised) and 11 s (6×6×6 k-mesh) on 4 vCPUs.", "r²SCAN relaxation (8 atoms, 4×4×4 k-mesh, 5 steps): 13 s on 4 vCPUs (Intel Xeon 6975P-C).", "r²SCAN single point with band energies, 2 runs (8 atoms, 4×4×4 k-mesh): 4 s (bands at 3 k-points) and 14 s (bands at 62 k-points) on 4 vCPUs (Intel Xeon 6975P-C).", "Together these used 3.3 vCPU-minutes."]}}